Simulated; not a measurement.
{"formula": "LiZn4As3", "space_group": "R-3m", "property": "spin–orbit splittings at the band edges", "method": {"name": "r²SCAN with spin–orbit coupling", "program": "dft", "known_error": "In our tests on 11 semiconductors with no atom heavier than tellurium, r²SCAN's split-off energies were typically 5% under the measured ones (in Carrier and Wei, arXiv:cond-mat/0403409), while its gaps are usually too narrow, and its spin splittings have had only one test against measurement (Sakano et al., arXiv:1205.3005)."}, "notes": ["The bands, and so the gap, were made self-consistent with spin–orbit coupling, with no atom moved.", "The crystal has an inversion, which with time reversal keeps every level twofold, so no band's spins are split.", "Coordinates of k are in the reciprocal axes of the conventional cell."], "caution": "The crystal's structure or ground state is in some doubt; see the notes after the results.", "values": {"r²SCAN_gap_without_the_coupling_eV": 0.35, "r²SCAN_gap_with_the_coupling_eV": 0.26, "valence_top_at": "Γ", "conduction_bottom_at": "zone-boundary point k = (0.5, 0, 0.5)", "valence_split_off_energy_eV": 0.27, "valence_spin_splitting_meV": 0, "valence_spin_splitting_coefficient_α_eV_Å": 0, "conduction_spin_splitting_meV": 0, "conduction_spin_splitting_coefficient_α_eV_Å": 0}, "structure": {"cell": {"a": 4.112, "c": 31.199}, "sites": [["Li", "3a", 0, 0, 0], ["Zn", "6c", 0, 0, 0.2012], ["Zn", "6c", 0, 0, 0.4036], ["As", "3b", 0, 0, 0.5], ["As", "6c", 0, 0, 0.2797]], "relaxed_in": "r²SCAN", "starting_structure": "a calculated one, made by putting other elements into a structure from the Materials Project or the Crystallography Open Database and relaxing it with the learned potential PET-OMat"}, "ground_state": {"method": "r²SCAN", "program": "dft", "energy_above_hull_meV_per_atom": 29, "magnetic_order": "none"}, "notes_on_the_results": {"notes": ["Without the coupling, the valence edge at Γ has three levels within 238 meV. With it, the second pair of levels there lies 116 meV lower than the first, and the third 402 meV lower. That fits one threefold level which the crystal field has split, with a split-off energy of 267 meV, though the levels' orbitals weren't examined.", "Without the coupling, the conduction edge isn't a threefold level that lies clear of the other bands, so it gets no split-off energy.", "The remaining notes are on the crystal's structure and ground state.", "In r²SCAN, a gap as narrow as this crystal's is often half the real one, or less."]}, "run_times": {"this_property": ["r²SCAN+SOC single point with band energies (8 atoms, 98 k-points, with a search for the band edges over many further k-points): 14 s on 16 vCPUs (Intel Xeon)."]}}